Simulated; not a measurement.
{"formula": "Ni3RuIr3", "space_group": "P6_3/m", "property": "Mössbauer parameters", "of": {"nucleus": "193Ir"}, "method": {"name": "r²SCAN", "program": "dft", "known_error": "These runs use the DFT code's usual PAW data, as the ground state did."}, "notes": ["The hyperfine field rests on the calculated magnetic order, leaves out its orbital and dipolar parts, which can be as large, and isn't given as a value. It has hardly been tested at this nucleus, and may be several times off.", "Spin–orbit coupling is left out, which can move the gradients at and beside Ir. In our tests it moved some heavy elements' by next to nothing, and Bi's in Bi₂Se₃ by over half.", "The gradients are those of the magnetic state, whose order, uneven filling of the orbitals or slight distortion can give a site a gradient or an asymmetry that the structure's symmetry forbids.", "Where the asymmetry is near 1, the signs and Vzz's axis say little.", "The remaining notes are on the crystal's structure and ground state.", "r²SCAN can give a metal moments that are too large, or that the real one lacks, and can choose the wrong order."], "structure": {"cell": {"a": 6.949, "c": 4.244}, "sites": [["Ni", "6h", 0.0409, 0.2281, 0.25], ["Ru", "2c", "1/3", "2/3", 0.25], ["Ir", "6h", 0.4622, 0.3724, 0.25]], "relaxed_in": "r²SCAN", "starting_structure": "a calculated one from the Alexandria database"}, "values": {"sites": {"Ir": {"isomer_shift_mm_per_s": 0.68, "quadrupole_splitting_mm_per_s": 0.33, "Vzz_1e21_V_per_m2": 1.89, "asymmetry": 0.87, "Vzz_axis": "at right angles to c (along its bonds to Ir and Ru)", "contact_hyperfine_field_T": null}}}, "ground_state": {"method": "r²SCAN", "program": "dft", "energy_above_hull_meV_per_atom": 70, "magnetic_order": "ferromagnetic"}, "notes_on_the_results": {"notes": ["The parameters are for atoms at rest. Velocities are for the γ ray of 73 keV. The splitting has the sign of eQVzz, for the ground level's tabulated quadrupole moment Q of +751 mb (Stone, IAEA, INDC(NDS)-0833, 2021).", "At Ir the calculation gives a contact hyperfine field of −23.2 T, counted as positive along the crystal's net spin moment.", "By Löwdin's projections in the DFT code, Ir's d orbitals hold 7.91 electrons, and dxy + dx²−y² − (dxz + dyz)/2 − dz² is +0.07, with z along the axis of Vzz. These counts move charge from anions to cations, so they compare only between sites with like neighbours, and to about 0.03 electron. A positive imbalance makes Vzz more positive, but uneven p orbitals, which aren't counted, often outweigh it.", "The isomer shift is against Ir metal, from the density at the nucleus by a straight line that is fitted to the measured shifts of 7 sites. So few sites make the known error itself unsure, and five of them are complex ions, which we calculated in salts of our own choice."]}, "run_times": {"this_property": ["r²SCAN single point with electric field gradients (14 atoms, 1,215 k-points, spin-polarised): 1.9 min on 16 vCPUs (Intel Xeon).", "r²SCAN single point with electric field gradients on a coarser k-mesh as a check (14 atoms, 588 k-points, spin-polarised): 2.5 min on 4 vCPUs (Intel Xeon).", "r²SCAN single point (14 atoms, 576 k-points, spin-polarised): 84 s on 16 vCPUs (Intel Xeon).", "Together these used 64 vCPU-minutes."]}}